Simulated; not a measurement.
{"pair": "Zn–Rh", "atomic_numbers": [30, 45], "series": ["Short-range repulsion between Zn and another atom", "Short-range repulsion between Rh and another atom"], "about": "The energy of two neutral atoms as they're pushed together, over that of the separate atoms in the same method. It sets how an ion scatters and slows in plasma etching, sputtering and implantation. Each value is that of the lowest electronic state found with the nuclei at rest. A real collision can be too fast to stay in that state, and can eject electrons, and in a solid the neighbours change the last few eV.", "method": "All-electron calculations in PySCF, spin-unrestricted, with scalar relativity (spin-free X2C), Gaussian nuclei, density fitting and no spin–orbit coupling. The basis is Dyall's uncontracted all-electron triple-zeta one, to which we added even-tempered diffuse functions, and d and f functions in its gaps. It has no counterpoise correction. Of the functionals, r²SCAN is the main one, and only ωB97M-V has a term for dispersion.", "search": "At each distance r²SCAN searched the spins and the numbers of filled σ, π, δ and φ orbitals, in the like double-zeta basis, with real orbitals and the symmetry C2v. It moved one electron at a time, tried the neighbouring distances' configurations and orbitals, and tried opposite spins on the two atoms. The other methods ranked up to twelve of its configurations within 2 eV of its lowest, in that basis. Its own lowest few and each of theirs were then run in the triple-zeta basis, where each method gives its lowest. They all start from r²SCAN's orbitals, so they can miss a state that it puts higher or lacks, as where Hartree–Fock would part the two spins further, or slide into another of the same symmetry. No solution's stability was tested, so one may be a saddle point, and too high. For each free atom, up to eight within 2 eV were run in every method. A d-block atom was also run from every high-spin filling of its s and d orbitals, and of their hybrids. Under about 100 eV, Hartree–Fock then made a like search of its own for the pair, and gives the lower of its two results. MP2 and CCSD(T) weren't run on that search's states.", "correlated_methods": "CCSD(T) is unrestricted MP2 in the triple-zeta basis, plus the difference between CCSD(T) and MP2 in the double-zeta one, without its highest empty orbitals. For the pair it's the lowest over the configurations that are lowest in r²SCAN, ωB97M-V or MP2. A run with an amplitude over 0.6 has broken down, and isn't counted, for the pair or for an atom. CCSD(T) also needs the same Hartree–Fock determinant in both bases. So under 100 eV it isn't given where a jump in the difference between their MP2 correlation energies suggests otherwise, as at about 0.2% of points. MP2 and CCSD(T) correlate the outer 27 of the 75 electrons, and are given only at distances where a gap still lies between those and the rest. In MP2 tests of four heavy pairs that freeze shallow shells, that raised the repulsion by up to 4% at 20 to 110 eV, and by up to 16% at a few eV.", "formulas": "ZBL, Kr–C and Molière aren't calculations of this pair. They're the general screened Coulomb formulas that simulators of sputtering and implantation use, with the last two on Firsov's screening length, as in SDTrimSP's manual (Mutzke et al., report IPP 2019-02).", "numerical_checks": "A sample of 89 pairs was searched again, about twice as widely. Atoms with open d shells are the hardest to search, and there is one such atom in 39 of those pairs, and two in 14. Of the sample's 1845 distances, the second search was over 0.05 eV lower at 5 (at worst by 0.08 eV, for Mg–La at 2.2 Å, or 4% of its energy of 2.11 eV), and the first at 4 (at worst by 0.12 eV, for Br–Zr at 2 Å, or 7.1% of its energy of -1.67 eV). At 24 test geometries of 12 pairs, a much finer grid, exact integrals on the same density, and dropping fewer nearly dependent functions each moved r²SCAN's repulsion by at most 0.004 eV, and at most 0.7%.", "lab_check": "This sort of pair hasn't been checked against measurements, which we have only for pairs of noble gases. Pairs of noble gases missed our check against 26 curves of 14 pairs, which were fitted to the scattering of fast beams between 1954 and 1974, and mostly come from one review (Leonas, Sov. Phys. Usp. 15, 266 (1973)). At the middles of those curves, from 0.4 to 78 eV, r²SCAN's closest approach is off by a mean 5.4% (the mark was 5%, the signed mean is +3.7% and the worst 13%), CCSD(T)'s by 5.4% and the ZBL formula's by 9.7%. In its changes between pairs, of a mean 0.61 Å, r²SCAN is off by 21% (the mark was a third), with the right sign in 219 of the 222 over 0.1 Å.", "doubts": ["Some of these results are doubtful; see the notes after them."], "free_atoms_in_r²SCAN": {"Zn": {"spin": 0, "highest_filled_level_eV": -6.22}, "Rh": {"spin": 3, "highest_filled_level_eV": -4.94, "spin_in_other_methods": {"LDA": 1}}}, "energies_eV": [{"distance_Å": 0.3, "r²SCAN": 8509.0, "LDA": 8489.8, "PBE0": 8504.7, "ωB97M-V": 8509.2, "Hartree–Fock": 8515.1, "ZBL": 8647.2, "Kr–C": 8396.6, "Molière": 8809.9}, {"distance_Å": 0.35, "r²SCAN": 5712.5, "LDA": 5696.4, "PBE0": 5709.1, "ωB97M-V": 5712.7, "Hartree–Fock": 5717.5, "ZBL": 5819.4, "Kr–C": 5659.9, "Molière": 6198.0}, {"distance_Å": 0.4, "r²SCAN": 3956.4, "LDA": 3943.4, "PBE0": 3953.8, "ωB97M-V": 3957.2, "Hartree–Fock": 3959.8, "ZBL": 4051.8, "Kr–C": 3937.2, "Molière": 4499.5}, {"distance_Å": 0.45, "r²SCAN": 2845.3, "LDA": 2834.2, "PBE0": 2843.6, "ωB97M-V": 2846.3, "Hartree–Fock": 2849.4, "ZBL": 2899.1, "Kr–C": 2809.3, "Molière": 3340.6}, {"distance_Å": 0.5, "r²SCAN": 2074.4, "LDA": 2065.5, "PBE0": 2073.4, "ωB97M-V": 2075.6, "Hartree–Fock": 2079.8, "ZBL": 2121.0, "Kr–C": 2047.1, "Molière": 2521.6}, {"distance_Å": 0.6, "r²SCAN": 1079.9, "LDA": 1074.3, "PBE0": 1079.3, "ωB97M-V": 1080.8, "Hartree–Fock": 1081.4, "MP2": 1078.8, "CCSD(T)": 1079.2, "ZBL": 1196.0, "Kr–C": 1143.6, "Molière": 1487.9}, {"distance_Å": 0.7, "r²SCAN": 599.6, "LDA": 595.6, "PBE0": 599.5, "ωB97M-V": 600.5, "Hartree–Fock": 601.0, "MP2": 598.2, "CCSD(T)": 598.8, "ZBL": 710.7, "Kr–C": 673.2, "Molière": 906.5}, {"distance_Å": 0.8, "r²SCAN": 355.4, "LDA": 352.2, "PBE0": 355.6, "ωB97M-V": 356.3, "Hartree–Fock": 357.6, "MP2": 354.1, "CCSD(T)": 355.0, "ZBL": 439.0, "Kr–C": 412.1, "Molière": 564.6}, {"distance_Å": 0.9, "r²SCAN": 219.5, "LDA": 216.7, "PBE0": 219.9, "ωB97M-V": 220.4, "Hartree–Fock": 222.9, "MP2": 218.3, "CCSD(T)": 219.5, "ZBL": 279.6, "Kr–C": 259.7, "Molière": 357.5}, {"distance_Å": 1.0, "r²SCAN": 137.7, "LDA": 135.1, "PBE0": 138.2, "ωB97M-V": 138.6, "Hartree–Fock": 141.7, "MP2": 136.6, "CCSD(T)": 138.0, "ZBL": 182.5, "Kr–C": 167.2, "Molière": 229.2}, {"distance_Å": 1.1, "r²SCAN": 86.74, "LDA": 84.37, "PBE0": 87.39, "ωB97M-V": 87.64, "Hartree–Fock": 91.03, "MP2": 86.0, "CCSD(T)": 87.22, "ZBL": 121.8, "Kr–C": 109.5, "Molière": 148.4}, {"distance_Å": 1.2, "r²SCAN": 54.8, "LDA": 52.6, "PBE0": 55.56, "ωB97M-V": 55.77, "Hartree–Fock": 59.35, "MP2": 54.53, "CCSD(T)": 55.47, "ZBL": 82.79, "Kr–C": 72.64, "Molière": 96.93}, {"distance_Å": 1.3, "r²SCAN": 34.42, "LDA": 32.4, "PBE0": 35.12, "ωB97M-V": 35.28, "Hartree–Fock": 39.08, "MP2": 33.75, "CCSD(T)": 34.98, "ZBL": 57.27, "Kr–C": 48.67, "Molière": 63.74}, {"distance_Å": 1.4, "r²SCAN": 21.35, "LDA": 19.53, "PBE0": 21.96, "ωB97M-V": 22.04, "Hartree–Fock": 25.56, "MP2": 20.81, "CCSD(T)": 21.84, "ZBL": 40.24, "Kr–C": 32.87, "Molière": 42.17}, {"distance_Å": 1.5, "r²SCAN": 13.03, "LDA": 11.35, "PBE0": 13.58, "ωB97M-V": 13.6, "Hartree–Fock": 16.93, "MP2": 12.61, "CCSD(T)": 13.48, "ZBL": 28.7, "Kr–C": 22.34, "Molière": 28.04}, {"distance_Å": 1.6, "r²SCAN": 7.719, "LDA": 6.15, "PBE0": 8.201, "ωB97M-V": 8.166, "Hartree–Fock": 11.28, "MP2": 7.36, "CCSD(T)": 8.128, "ZBL": 20.73, "Kr–C": 15.27, "Molière": 18.73}, {"distance_Å": 1.8, "r²SCAN": 1.987, "LDA": 0.765, "PBE0": 2.293, "ωB97M-V": 2.188, "Hartree–Fock": 4.794, "MP2": 1.436, "CCSD(T)": 2.15, "ZBL": 11.21, "Kr–C": 7.225, "Molière": 8.449}, {"distance_Å": 2.0, "r²SCAN": -0.317, "LDA": -1.4, "PBE0": -0.098, "ωB97M-V": -0.262, "Hartree–Fock": 2.162, "MP2": -0.782, "CCSD(T)": -0.177, "ZBL": 6.306, "Kr–C": 3.466, "Molière": 3.859}, {"distance_Å": 2.2, "r²SCAN": -1.001, "LDA": -1.969, "PBE0": -0.846, "ωB97M-V": -1.054, "Hartree–Fock": 0.813, "MP2": -1.366, "CCSD(T)": -0.861, "ZBL": 3.659, "Kr–C": 1.68, "Molière": 1.781}], "closest_approach": {"about": "The turning point of a head-on collision with that energy in the centre-of-mass frame, by interpolating each method's energies.", "values": [{"energy_eV": 1, "distance_Å": {"r²SCAN": 1.862, "LDA": 1.786, "PBE0": 1.882, "ωB97M-V": 1.873, "Hartree–Fock": 2.161, "MP2": 1.826, "CCSD(T)": 1.873, "ZBL": 2.713, "Kr–C": 2.345, "Molière": 2.351}, "formulas'_errors_in_%_of_r²SCAN's_distance": {"ZBL": 45.7, "Kr–C": 25.9, "Molière": 26.2}, "of_the_methods_but_Hartree–Fock": {"spread_in_%_of_r²SCAN's_distance": 5.2, "against_ZBL": "all stop the atoms closer together"}}, {"energy_eV": 3, "distance_Å": {"r²SCAN": 1.749, "LDA": 1.694, "PBE0": 1.764, "ωB97M-V": 1.76, "Hartree–Fock": 1.92, "MP2": 1.726, "CCSD(T)": 1.757, "ZBL": 2.275, "Kr–C": 2.04, "Molière": 2.065}, "formulas'_errors_in_%_of_r²SCAN's_distance": {"ZBL": 30.1, "Kr–C": 16.6, "Molière": 18.1}, "of_the_methods_but_Hartree–Fock": {"spread_in_%_of_r²SCAN's_distance": 4.0, "against_ZBL": "all stop the atoms closer together"}}, {"energy_eV": 10, "distance_Å": {"r²SCAN": 1.552, "LDA": 1.522, "PBE0": 1.562, "ωB97M-V": 1.562, "Hartree–Fock": 1.629, "MP2": 1.545, "CCSD(T)": 1.56, "ZBL": 1.839, "Kr–C": 1.713, "Molière": 1.757}, "formulas'_errors_in_%_of_r²SCAN's_distance": {"ZBL": 18.5, "Kr–C": 10.4, "Molière": 13.2}, "of_the_methods_but_Hartree–Fock": {"spread_in_%_of_r²SCAN's_distance": 2.6, "against_ZBL": "all stop the atoms closer together"}}, {"energy_eV": 30, "distance_Å": {"r²SCAN": 1.329, "LDA": 1.316, "PBE0": 1.334, "ωB97M-V": 1.335, "Hartree–Fock": 1.362, "MP2": 1.324, "CCSD(T)": 1.333, "ZBL": 1.487, "Kr–C": 1.424, "Molière": 1.483}, "formulas'_errors_in_%_of_r²SCAN's_distance": {"ZBL": 11.9, "Kr–C": 7.1, "Molière": 11.6}, "of_the_methods_but_Hartree–Fock": {"spread_in_%_of_r²SCAN's_distance": 1.4, "against_ZBL": "all stop the atoms closer together"}}, {"energy_eV": 100, "distance_Å": {"r²SCAN": 1.069, "LDA": 1.064, "PBE0": 1.07, "ωB97M-V": 1.071, "Hartree–Fock": 1.078, "MP2": 1.067, "CCSD(T)": 1.07, "ZBL": 1.15, "Kr–C": 1.122, "Molière": 1.193}, "formulas'_errors_in_%_of_r²SCAN's_distance": {"ZBL": 7.6, "Kr–C": 4.9, "Molière": 11.6}, "of_the_methods_but_Hartree–Fock": {"spread_in_%_of_r²SCAN's_distance": 0.7, "against_ZBL": "all stop the atoms closer together"}}, {"energy_eV": 300, "distance_Å": {"r²SCAN": 0.834, "LDA": 0.832, "PBE0": 0.835, "ωB97M-V": 0.835, "Hartree–Fock": 0.836, "MP2": 0.834, "CCSD(T)": 0.834, "ZBL": 0.884, "Kr–C": 0.868, "Molière": 0.939}, "formulas'_errors_in_%_of_r²SCAN's_distance": {"ZBL": 5.9, "Kr–C": 4.0, "Molière": 12.5}, "of_the_methods_but_Hartree–Fock": {"spread_in_%_of_r²SCAN's_distance": 0.3, "against_ZBL": "all stop the atoms closer together"}}, {"energy_eV": 1000, "distance_Å": {"r²SCAN": 0.613, "LDA": 0.612, "PBE0": 0.612, "ωB97M-V": 0.613, "Hartree–Fock": 0.613, "MP2": 0.612, "CCSD(T)": 0.612, "ZBL": 0.633, "Kr–C": 0.625, "Molière": 0.68}, "formulas'_errors_in_%_of_r²SCAN's_distance": {"ZBL": 3.4, "Kr–C": 2.0, "Molière": 11.0}, "of_the_methods_but_Hartree–Fock": {"spread_in_%_of_r²SCAN's_distance": 0.2, "against_ZBL": "all stop the atoms closer together"}}, {"energy_eV": 3000, "distance_Å": {"r²SCAN": 0.4418, "LDA": 0.4412, "PBE0": 0.4417, "ωB97M-V": 0.4418, "Hartree–Fock": 0.442, "ZBL": 0.4447, "Kr–C": 0.44, "Molière": 0.4688}, "formulas'_errors_in_%_of_r²SCAN's_distance": {"ZBL": 0.7, "Kr–C": -0.4, "Molière": 6.1}, "of_the_methods_but_Hartree–Fock": {"spread_in_%_of_r²SCAN's_distance": 0.1, "against_ZBL": "all stop the atoms closer together"}}]}, "momentum_transfer_cross_section": {"about": "The classical scattering integral of 1 − cos θ over the impact area, at that energy in the centre-of-mass frame, by our own quadrature. A calculated curve counts only where it's positive, so the pair's attraction is left out. The nuclear stopping is the energy that the moving atom loses to one at rest, integrated over the impact area, and so is that area times half its loss in a head-on collision. It's for the elements' mean masses, and leaves out electronic stopping.", "values": [{"energy_eV": 100, "area_Å²": {"r²SCAN": 4.14, "LDA": 4.1, "PBE0": 4.16, "ωB97M-V": 4.17, "MP2": 4.13, "CCSD(T)": 4.16, "ZBL": 4.85, "Kr–C": 4.58, "Molière": 5.1}, "formulas'_errors_in_%_of_r²SCAN's_area": {"ZBL": 17.1, "Kr–C": 10.6, "Molière": 23.2}, "nuclear_stopping": {"Zn on Rh": {"energy_in_the_laboratory_eV": 164, "eV_Å²": {"r²SCAN": 322.0, "ZBL": 377.0}}, "Rh on Zn": {"energy_in_the_laboratory_eV": 257, "eV_Å²": {"r²SCAN": 507.0, "ZBL": 593.0}}}}, {"energy_eV": 300, "area_Å²": {"r²SCAN": 2.61, "LDA": 2.6, "PBE0": 2.61, "ωB97M-V": 2.62, "MP2": 2.61, "CCSD(T)": 2.61, "ZBL": 2.94, "Kr–C": 2.83, "Molière": 3.27}, "formulas'_errors_in_%_of_r²SCAN's_area": {"ZBL": 12.4, "Kr–C": 8.3, "Molière": 25.1}, "nuclear_stopping": {"Zn on Rh": {"energy_in_the_laboratory_eV": 491, "eV_Å²": {"r²SCAN": 609.0, "ZBL": 685.0}}, "Rh on Zn": {"energy_in_the_laboratory_eV": 772, "eV_Å²": {"r²SCAN": 959.0, "ZBL": 1080.0}}}}, {"energy_eV": 1000, "area_Å²": {"r²SCAN": 1.43, "LDA": 1.43, "PBE0": 1.43, "ωB97M-V": 1.44, "MP2": 1.43, "CCSD(T)": 1.43, "ZBL": 1.57, "Kr–C": 1.52, "Molière": 1.8}, "formulas'_errors_in_%_of_r²SCAN's_area": {"ZBL": 9.2, "Kr–C": 6.1, "Molière": 25.8}, "nuclear_stopping": {"Zn on Rh": {"energy_in_the_laboratory_eV": 1635, "eV_Å²": {"r²SCAN": 1110.0, "ZBL": 1220.0}}, "Rh on Zn": {"energy_in_the_laboratory_eV": 2574, "eV_Å²": {"r²SCAN": 1750.0, "ZBL": 1920.0}}}}, {"energy_eV": 3000, "area_Å²": {"r²SCAN": 0.785, "LDA": 0.783, "PBE0": 0.785, "ωB97M-V": 0.785, "ZBL": 0.807, "Kr–C": 0.788, "Molière": 0.92}, "formulas'_errors_in_%_of_r²SCAN's_area": {"ZBL": 2.8, "Kr–C": 0.4, "Molière": 17.1}, "nuclear_stopping": {"Zn on Rh": {"energy_in_the_laboratory_eV": 4906, "eV_Å²": {"r²SCAN": 1830.0, "ZBL": 1880.0}}, "Rh on Zn": {"energy_in_the_laboratory_eV": 7722, "eV_Å²": {"r²SCAN": 2880.0, "ZBL": 2960.0}}}}]}, "electronic_states": {"about": "In r²SCAN. The screening is the energy as a share of the bare nuclei's repulsion. The spin is the excess of electrons with one spin over those with the other, or 2S. Where S² is well over S(S + 1), the determinant mixes several spin states, and its spin needn't be the true ground state's. Other methods' spins are given where their lowest configuration's differs. A dipole is positive if the second atom's end is. The next configuration's energy is over the lowest's, and is given only where one that was run lies within 1 eV. It has to differ in its numbers of σ, π, δ or φ electrons, or of doubly filled orbitals.", "values": [{"distance_Å": 0.3, "screening": 0.131, "electrons": "30 σ, 32 π, 12 δ, 1 φ", "spin": 1, "S²": 0.75, "highest_filled_level_eV": -4.75, "dipole_D": -1.21, "starts_tried": 7}, {"distance_Å": 0.35, "screening": 0.103, "electrons": "29 σ, 34 π, 12 δ", "spin": 3, "S²": 3.76, "highest_filled_level_eV": -4.65, "dipole_D": -0.37, "spin_in_other_methods": {"LDA": 1, "PBE0": 1, "ωB97M-V": 1}, "next_configuration_eV": 0.06, "starts_tried": 10}, {"distance_Å": 0.4, "screening": 0.0814, "electrons": "29 σ, 34 π, 12 δ", "spin": 3, "S²": 3.76, "highest_filled_level_eV": -5.76, "dipole_D": 0.45, "starts_tried": 13}, {"distance_Å": 0.45, "screening": 0.0659, "electrons": "29 σ, 34 π, 12 δ", "spin": 3, "S²": 3.76, "highest_filled_level_eV": -4.88, "dipole_D": 0.61, "spin_in_other_methods": {"LDA": 1, "PBE0": 1, "ωB97M-V": 1}, "next_configuration_eV": 0.07, "starts_tried": 11}, {"distance_Å": 0.5, "screening": 0.0534, "electrons": "31 σ, 32 π, 12 δ", "spin": 1, "S²": 0.76, "highest_filled_level_eV": -4.7, "dipole_D": 1.64, "starts_tried": 7}, {"distance_Å": 0.6, "screening": 0.0333, "electrons": "31 σ, 32 π, 12 δ", "spin": 1, "S²": 0.76, "highest_filled_level_eV": -4.7, "dipole_D": 1.28, "starts_tried": 8}, {"distance_Å": 0.7, "screening": 0.0216, "electrons": "31 σ, 32 π, 12 δ", "spin": 1, "S²": 0.76, "highest_filled_level_eV": -4.8, "dipole_D": 1.54, "starts_tried": 7}, {"distance_Å": 0.8, "screening": 0.0146, "electrons": "31 σ, 32 π, 12 δ", "spin": 1, "S²": 0.76, "highest_filled_level_eV": -4.81, "dipole_D": 1.68, "starts_tried": 7}, {"distance_Å": 0.9, "screening": 0.0102, "electrons": "31 σ, 32 π, 12 δ", "spin": 1, "S²": 0.76, "highest_filled_level_eV": -4.65, "dipole_D": 1.51, "starts_tried": 7}, {"distance_Å": 1.0, "screening": 0.00708, "electrons": "31 σ, 32 π, 12 δ", "spin": 1, "S²": 0.77, "highest_filled_level_eV": -4.45, "dipole_D": 1.16, "starts_tried": 7}, {"distance_Å": 1.1, "screening": 0.00491, "electrons": "31 σ, 32 π, 12 δ", "spin": 1, "S²": 0.76, "highest_filled_level_eV": -4.29, "dipole_D": 0.91, "starts_tried": 7}, {"distance_Å": 1.2, "screening": 0.00338, "electrons": "31 σ, 32 π, 12 δ", "spin": 1, "S²": 0.76, "highest_filled_level_eV": -4.14, "dipole_D": 1.18, "starts_tried": 7}, {"distance_Å": 1.3, "screening": 0.0023, "electrons": "31 σ, 32 π, 12 δ", "spin": 1, "S²": 0.76, "highest_filled_level_eV": -4.05, "dipole_D": 1.79, "starts_tried": 14}, {"distance_Å": 1.4, "screening": 0.00154, "electrons": "31 σ, 32 π, 12 δ", "spin": 1, "S²": 0.76, "highest_filled_level_eV": -4.43, "dipole_D": 1.72, "starts_tried": 14}, {"distance_Å": 1.5, "screening": 0.00101, "electrons": "31 σ, 32 π, 12 δ", "spin": 1, "S²": 0.75, "highest_filled_level_eV": -4.52, "dipole_D": 1.46, "next_configuration_eV": 0.9, "starts_tried": 14}, {"distance_Å": 1.6, "screening": 0.000635, "electrons": "31 σ, 32 π, 12 δ", "spin": 1, "S²": 0.75, "highest_filled_level_eV": -4.19, "dipole_D": 1.21, "next_configuration_eV": 0.36, "starts_tried": 18}, {"distance_Å": 1.8, "screening": 0.000184, "electrons": "32 σ, 32 π, 11 δ", "spin": 1, "S²": 0.79, "highest_filled_level_eV": -4.14, "dipole_D": 0.9, "next_configuration_eV": 0.2, "starts_tried": 18}, {"distance_Å": 2.0, "screening": -3.26e-05, "electrons": "32 σ, 32 π, 11 δ", "spin": 1, "S²": 0.86, "highest_filled_level_eV": -4.12, "dipole_D": 0.82, "spin_in_other_methods": {"Hartree–Fock": 3}, "next_configuration_eV": 0.37, "starts_tried": 18}, {"distance_Å": 2.2, "screening": -0.000113, "electrons": "32 σ, 32 π, 11 δ", "spin": 1, "S²": 1.0, "highest_filled_level_eV": -4.08, "dipole_D": 0.77, "spin_in_other_methods": {"Hartree–Fock": 3}, "next_configuration_eV": 0.38, "starts_tried": 20}]}, "convergence_with_the_basis": [{"distance_Å": 0.45, "r²SCAN_eV": {"double_zeta": 2893.9, "triple_zeta": 2845.3, "quadruple_zeta": 2839.5}, "triple_over_quadruple_in_%": 0.2}, {"distance_Å": 0.8, "r²SCAN_eV": {"double_zeta": 360.0, "triple_zeta": 355.4, "quadruple_zeta": 354.5}, "triple_over_quadruple_in_%": 0.3}, {"distance_Å": 1.3, "r²SCAN_eV": {"double_zeta": 34.97, "triple_zeta": 34.42, "quadruple_zeta": 34.35}, "triple_over_quadruple_in_%": 0.2}, {"distance_Å": 1.8, "r²SCAN_eV": {"double_zeta": 2.051, "triple_zeta": 1.987, "quadruple_zeta": 1.987}, "triple_over_quadruple_in_%": 0.0}], "against_VASP": {"about": "How close VASP's PAW files can come. These are other runs than those above: r²SCAN without spin and with Fermi smearing of 0.3 eV, for the pair and its atoms, so that both codes treat spin and occupations alike. The values are free energies. VASP had its PBE-made files, a cubic box of 11 Å and the stated cutoff. Its error is against PySCF with all electrons, and includes those of its frozen cores, its overlapping spheres, its cutoff and its box, and that of PySCF's basis. The box's reached 3.5% in tests with Cs, at 3 eV. VASP's error is given as a percentage only where the all-electron repulsion is over 3 eV. A null is a run that didn't converge or finish, as VASP's may not where its spheres overlap far.", "values": [{"distance_Å": 1.0, "all_electrons_eV": 137.4, "VASP_eV": {"Zn and Rh at 400 eV": 57.03, "Zn and Rh_pv at 400 eV": 123.5, "Zn_sv_GW and Rh_sv_GW at 900 eV": 163.6}, "error_in_%": {"Zn and Rh at 400 eV": -58.5, "Zn and Rh_pv at 400 eV": -10.1, "Zn_sv_GW and Rh_sv_GW at 900 eV": 19.1}}, {"distance_Å": 1.1, "all_electrons_eV": 86.42, "VASP_eV": {"Zn and Rh at 400 eV": 35.62, "Zn and Rh_pv at 400 eV": 75.54, "Zn_sv_GW and Rh_sv_GW at 900 eV": 94.4}, "error_in_%": {"Zn and Rh at 400 eV": -58.8, "Zn and Rh_pv at 400 eV": -12.6, "Zn_sv_GW and Rh_sv_GW at 900 eV": 9.2}}, {"distance_Å": 1.2, "all_electrons_eV": 54.45, "VASP_eV": {"Zn and Rh at 400 eV": 24.66, "Zn and Rh_pv at 400 eV": 47.35, "Zn_sv_GW and Rh_sv_GW at 900 eV": 56.63}, "error_in_%": {"Zn and Rh at 400 eV": -54.7, "Zn and Rh_pv at 400 eV": -13.0, "Zn_sv_GW and Rh_sv_GW at 900 eV": 4.0}}, {"distance_Å": 1.3, "all_electrons_eV": 34.1, "VASP_eV": {"Zn and Rh at 400 eV": 18.24, "Zn and Rh_pv at 400 eV": 30.35, "Zn_sv_GW and Rh_sv_GW at 900 eV": 34.74}, "error_in_%": {"Zn and Rh at 400 eV": -46.5, "Zn and Rh_pv at 400 eV": -11.0, "Zn_sv_GW and Rh_sv_GW at 900 eV": 1.9}}, {"distance_Å": 1.4, "all_electrons_eV": 21.07, "VASP_eV": {"Zn and Rh at 400 eV": 13.51, "Zn and Rh_pv at 400 eV": 19.58, "Zn_sv_GW and Rh_sv_GW at 900 eV": 21.35}, "error_in_%": {"Zn and Rh at 400 eV": -35.9, "Zn and Rh_pv at 400 eV": -7.0, "Zn_sv_GW and Rh_sv_GW at 900 eV": 1.4}}, {"distance_Å": 1.5, "all_electrons_eV": 12.7, "VASP_eV": {"Zn and Rh at 400 eV": 9.53, "Zn and Rh_pv at 400 eV": 12.41, "Zn_sv_GW and Rh_sv_GW at 900 eV": 12.87}, "error_in_%": {"Zn and Rh at 400 eV": -25.0, "Zn and Rh_pv at 400 eV": -2.3, "Zn_sv_GW and Rh_sv_GW at 900 eV": 1.3}}, {"distance_Å": 1.6, "all_electrons_eV": 7.273, "VASP_eV": {"Zn and Rh at 400 eV": 6.145, "Zn and Rh_pv at 400 eV": 7.441, "Zn_sv_GW and Rh_sv_GW at 900 eV": 7.382}, "error_in_%": {"Zn and Rh at 400 eV": -15.5, "Zn and Rh_pv at 400 eV": 2.3, "Zn_sv_GW and Rh_sv_GW at 900 eV": 1.5}}, {"distance_Å": 1.8, "all_electrons_eV": 1.512, "VASP_eV": {"Zn and Rh at 400 eV": 1.466, "Zn and Rh_pv at 400 eV": 1.682, "Zn_sv_GW and Rh_sv_GW at 900 eV": 1.546}}, {"distance_Å": 2.0, "all_electrons_eV": -0.708, "VASP_eV": {"Zn and Rh at 400 eV": -0.683, "Zn and Rh_pv at 400 eV": -0.653, "Zn_sv_GW and Rh_sv_GW at 900 eV": -0.697}}, {"distance_Å": 2.2, "all_electrons_eV": -1.377, "VASP_eV": {"Zn and Rh at 400 eV": -1.361, "Zn and Rh_pv at 400 eV": -1.356, "Zn_sv_GW and Rh_sv_GW at 900 eV": -1.37}}]}, "notes_on_the_results": {"doubts": ["At 1.2 Å a coupled-cluster amplitude is over 0.25, so one determinant describes the pair poorly, and MP2 and CCSD(T) are less sure there."]}, "run_times": ["a free atom's levels in PySCF, in r²SCAN and then Hartree–Fock, to choose its frozen core, 2 runs (1 atoms): 3 to 23 s each on 16 vCPUs (AMD EPYC).", "all-electron runs of a free atom in PySCF: a search of its configurations in r²SCAN, and then LDA, PBE0, ωB97M-V, Hartree–Fock, MP2 and CCSD(T), 2 runs (1 atoms): 11 to 264 s each on 16 vCPUs (AMD EPYC).", "all-electron runs of the pair at each distance in PySCF: a search of its configurations in r²SCAN, and then LDA, PBE0, ωB97M-V, Hartree–Fock, MP2 and CCSD(T) (2 atoms): 2,140 s on 32 vCPUs (AMD EPYC).", "a search of the pair's configurations, in all-electron Hartree–Fock in PySCF (2 atoms): 1,434 s on 16 vCPUs (AMD EPYC).", "all-electron runs of a free atom in PySCF, from each high-spin filling of its s and d orbitals: r²SCAN, LDA, PBE0, ωB97M-V, Hartree–Fock, MP2 and CCSD(T) (1 atoms): 146 s on 16 vCPUs (AMD EPYC).", "all-electron r²SCAN single points without spin in PySCF, of the pair and its atoms (2 atoms): 182 s on 16 vCPUs (AMD EPYC)."]}